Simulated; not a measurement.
{"formula": "Sr2Sb2O2S3", "space_group": "C2/m", "property": "electronic permittivity and Born charges", "method": {"name": "HSE06 perturbation theory, with the ions held, on the structure from r²SCAN", "program": "dft", "known_error": "In our tests of HSE06 on 19 crystals without moments, the electronic permittivity was typically 2% from the measured one, and at worst 35% too low."}, "notes": ["The indices and the reflectance, at normal incidence, hold well below the gap and above the vibrations, and the polarisability is by Clausius and Mossotti's relation. A single permittivity is a mean over directions, and the single index and the reflectance follow from the mean electronic permittivity. The principal indices are listed lowest first, and the birefringence is their spread.", "Tensors have x along a and y in the plane of a and b, and a Born tensor is that of the atom at its site's listed position, with a row for each direction of the field. An element's sites are numbered in the structure's order.", "The values leave out spin–orbit coupling.", "The remaining notes are on the crystal's structure and ground state.", "The gap in r²SCAN is typically 20 to 30% too narrow, by our tests."], "caution": "Some of these results are doubtful; see the notes after them.", "values": {"electronic_permittivity": 7.51, "refractive_index": 2.74, "principal_refractive_indices": [2.035, 2.885, 3.174], "birefringence": 1.14, "reflectance_below_the_gap": 0.217, "electronic_polarisability_Å3_per_formula_unit": 32.4, "electronic_permittivity_tensor": [[6.61, 0, 2.06], [0, 10.1, 0], [2.06, 0, 5.85]], "born_charges_e": [{"site": "Sr", "mean": 2.86, "tensor": [[2.7, 0, 0.5], [0, 2.71, 0], [-0.06, 0, 3.18]]}, {"site": "Sb", "mean": 4.63, "tensor": [[3.57, 0, 1.12], [0, 7.27, 0], [1.12, 0, 3.06]]}, {"site": "O", "mean": -2.34, "tensor": [[-2.14, 0, 0.37], [0, -2.23, 0], [0.7, 0, -2.66]]}, {"site": "S1", "mean": -3.59, "tensor": [[-3.2, 0, -1.2], [0, -5.16, 0], [-1.82, 0, -2.4]]}, {"site": "S2", "mean": -3.36, "tensor": [[-2.52, 0, -1.4], [0, -5.17, 0], [-0.84, 0, -2.39]]}]}, "structure": {"cell": {"a": 13.006, "b": 3.904, "c": 9.479, "beta": 124.6}, "sites": [["Sr", "4i", 0.0933, 0, 0.3881], ["Sb", "4i", 0.3079, 0, 0.8576], ["O", "4i", 0.3151, 0, 0.6581], ["S", "2a", 0, 0, 0], ["S", "4i", 0.3661, 0, 0.2988]], "relaxed_in": "r²SCAN", "starting_structure": "a calculated one, made by putting other elements into a structure from the Materials Project or the Crystallography Open Database and relaxing it with the learned potential PET-OMat"}, "ground_state": {"method": "r²SCAN", "program": "dft", "energy_above_hull_meV_per_atom": 5, "magnetic_order": "none"}, "notes_on_the_results": {"notes": ["Those differ slightly, which adds to the error of any difference between the runs, and can by itself fail a check.", "The field's k-mesh was a little too coarse. So HSE06's response is corrected by two thirds of the change that r²SCAN shows from that mesh to a converged one, since HSE06's electronic permittivity changed by about that share in our tests. Uncorrected, the mean electronic permittivity is 7.31.", "Where the gap without exact exchange is narrow or closed, as it is here, HSE06's electronic permittivity can be far off.", "The structure's stability wasn't tested in HSE06. In r²SCAN a vibration at Γ is imaginary, at 75i cm⁻¹."]}, "run_times": {"this_property": ["HSE06 single point (9 atoms, 48 k-points): 13 s on 16 vCPUs (AMD EPYC).", "HSE06 DFPT permittivity and Born charges with their ground state (9 atoms, 48 k-points): 17 min on 16 vCPUs (AMD EPYC).", "r²SCAN DFPT permittivity and Born charges with their ground state (9 atoms, 48 k-points): 48 s on 16 vCPUs (AMD EPYC).", "r²SCAN DFPT permittivity and Born charges with their ground state (9 atoms, 120 k-points, further k-points of its own for the field's response): 42 s on 16 vCPUs (AMD EPYC).", "Together these used 5.0 vCPU-hours."]}}